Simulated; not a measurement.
{"formula": "FeSiP3O11", "space_group": "R-3c", "property": "a calculation that gave no result", "of": {"calculation": "magnetocrystalline anisotropy", "settings": {"functional": "r2SCAN", "self-consistent": false}}, "method": {"name": "magnetocrystalline anisotropy, for the crystal as relaxed in r²SCAN+U (U = 2.5 eV on Fe)", "program": "dft"}, "notes": ["The remaining notes are on the crystal's structure and ground state.", "In our tests on oxides, the gap in r²SCAN with a U missed measured ones by 0.5 eV on average, and was about as often too wide as too narrow.", "r²SCAN+U can choose the wrong magnetic order, or give one to a crystal that really has none."], "structure": {"cell": {"a": 8.326, "c": 39.23}, "sites": [["Fe", "12c", 0, 0, 0.158], ["Si", "12c", 0, 0, 0.0402], ["P", "36f", 0.0005, 0.2945, 0.2133], ["O", "6b", 0, 0, 0], ["O", "18e", 0.2101, 0, 0.25], ["O", "36f", 0.0434, 0.2016, 0.5534], ["O", "36f", 0.0771, 0.2199, 0.8719], ["O", "36f", 0.0898, 0.2256, 0.1887]], "relaxed_in": "r²SCAN+U (U = 2.5 eV on Fe)", "starting_structure": "a measured one from the Crystallography Open Database"}, "ground_state": {"method": "r²SCAN+U", "program": "dft", "energy_above_hull_meV_per_atom": 0, "magnetic_order": "antiferromagnetic"}, "notes_on_the_results": {"notes": ["The anisotropy is not settled, since the spins' response to spin–orbit coupling comes out unstable. An unstable response may be the method's fault, or the calculated collinear order may be no minimum."]}, "run_times": {"this_calculation": ["r²SCAN single point with force-theorem magnetic anisotropy, stopped by an error, 3 runs (64 atoms, 16 k-points, spin-polarised): 2.5 to 3.6 min each on 16 vCPUs (AMD EPYC), summing to 9.4 min."]}}